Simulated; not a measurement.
{"formula": "CsSmZnTe3", "space_group": "Cmcm", "property": "electronic permittivity and Born charges", "method": {"name": "HSE06 perturbation theory, with the ions held, on the structure from r²SCAN+rVV10", "program": "our DFT code", "known_error": "In our tests of HSE06 on 19 crystals without moments, the electronic permittivity was typically 2% from the measured one, and at worst 35% too low, but no tested crystal had 4f in the core."}, "notes": ["The structure's stability wasn't tested in HSE06.", "The values leave out spin–orbit coupling.", "The remaining notes are on the crystal's structure and ground state.", "Sm is calculated as trivalent, with its 4f electrons held in the core, so their moment and levels are left out. Its PAW file is pslibrary's, regenerated with an added f projector that was set by agreement with VASP.", "Sm's empty 4f level may really lie below the conduction band, and narrow the gap.", "The gap in r²SCAN+rVV10 is typically 20 to 30% too narrow, by our tests.", "With spin–orbit coupling a gap in r²SCAN+rVV10 is usually too narrow, so it needn't be nearer the real one than the gap without.", "The ground state's values with spin–orbit coupling are our DFT code's without it, plus the changes that VASP finds in r²SCAN, since our DFT code can't add it with our PAW files that hold 4f electrons in the core."], "caution": "Some of these results are doubtful; see the notes after them.", "values": {"electronic_permittivity": null, "refractive_index": null, "principal_refractive_indices": null, "birefringence": null, "reflectance_below_the_gap": null, "electronic_polarisability_Å3_per_formula_unit": null, "electronic_permittivity_tensor": null, "born_charges_e": null}, "structure": {"cell": {"a": 4.433, "b": 16.716, "c": 11.788}, "sites": [["Cs", "4c", 0, 0.2567, 0.25], ["Sm", "4a", 0, 0, 0], ["Zn", "4c", 0, 0.5404, 0.25], ["Te", "4c", 0, 0.9417, 0.25], ["Te", "8f", 0, 0.3749, 0.5609]], "relaxed_in": "r²SCAN+rVV10", "starting_structure": "a measured one from the Crystallography Open Database"}, "ground_state": {"method": "r²SCAN+rVV10", "program": "our DFT code", "energy_above_hull_meV_per_atom": 0, "magnetic_order_without_4f_moments": "none"}, "notes_on_the_results": {"notes": ["The field's first k-mesh was too coarse, so HSE06's response is from a finer one.", "The numbers that follow are only as calculated, and are too unsure to count as results. The response to a field didn't converge with the k-points of our usual mesh, nor with those of a finer one.", "Electronic permittivity ε∞, with the ions held: 6.48 along a, 4.71 along b and 6.59 along c, with a mean of 5.93. Well below the gap and above the vibrations, the mean gives a refractive index of 2.434, and the birefringence is 0.396.", "Born charges in e, as means over directions: Cs +1.45 (principal values +1.13, +1.29 and +1.95), Sm +3.67 (principal values +1.60, +4.55 and +4.86), Zn +1.57 (principal values +0.77, +1.91 and +2.03), Te1 −2.30 (principal values −3.38, −2.33 and −1.18), Te2 −2.20 (principal values −2.69, −2.32 and −1.59).", "The remaining notes are on the crystal's structure and ground state.", "The ground state's band edges weren't searched for again with spin–orbit coupling, so its gap with that may be too wide."]}, "run_times": {"this_property": ["Our DFT code, HSE06 single point (12 atoms, 12 k-points): 71 s on 16 vCPUs (AMD EPYC).", "Our DFT code, HSE06 DFPT permittivity and Born charges with their ground state, 2 runs (12 atoms): 9.4 min (12 k-points) and 5.8 h (60 k-points) on 32 vCPUs (AMD EPYC).", "Our DFT code, r²SCAN DFPT permittivity and Born charges with their ground state (12 atoms, 12 k-points): 7.1 min on 4 vCPUs (AMD EPYC).", "Our DFT code, r²SCAN DFPT permittivity and Born charges with their ground state, 2 runs (12 atoms): 3.7 min (60 k-points) and 5.2 min (48 k-points, 256-point k-mesh for the field's response in a reduced basis) on 16 vCPUs (AMD EPYC).", "Together these used 194 vCPU-hours."]}}